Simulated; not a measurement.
{"formula": "HfNbZn4", "space_group": "F-43m", "property": "Bader charges", "method": {"name": "r²SCAN, with Bader's analysis of the density", "program": "our DFT code", "known_error": "In our tests on over 100 crystals, our DFT code's and VASP's mean charges of an element differed by 0.01 e in the median, and by about 0.3 e at most, in perchlorates, where our DFT code's match a calculation with all the electrons."}, "notes": ["Sites are numbered by element in the order of the structure's list, and are given only where an element's atoms differ by 0.05 e or more.", "A range is over the atoms of one site, which the magnetic order or its distortion makes unlike.", "A Bader charge is not an oxidation state: in a salt it's usually smaller, and in an alloy it also counts how the atoms share the space.", "Our own script averages the atoms' charges, and gives any maximum of the density on a bond between two like atoms of a non-metal or metalloid to those atoms.", "Electrons between the atoms, as in an electride, count as an atom's unless the density has a maximum there.", "The values leave out spin–orbit coupling.", "The remaining notes are on the crystal's structure and ground state.", "r²SCAN can give a metal moments that are too large, or that the real one lacks, and can choose the wrong order."], "caution": "The crystal's structure or ground state is in some doubt; see the notes after the results.", "values": {"mean_charges_e": {"Hf": 1.29, "Nb": 0.5, "Zn": -0.45}, "charges_of_unlike_sites_e": {"Zn": {"from": -0.51, "to": -0.42}}, "mean_basin_volumes_Å3": {"Hf": 15.5, "Nb": 18.1, "Zn": 14.8}}, "structure": {"cell": {"a": 7.184}, "sites": [["Hf", "4a", 0, 0, 0], ["Nb", "4c", 0.25, 0.25, 0.25], ["Zn", "16e", 0.6246, 0.6246, 0.6246]], "relaxed_in": "r²SCAN", "starting_structure": "a calculated one from the Alexandria database"}, "ground_state": {"method": "r²SCAN", "program": "our DFT code", "energy_above_hull_meV_per_atom": 13, "magnetic_order": "antiferromagnetic"}, "notes_on_the_results": {"notes": ["The remaining notes are on the crystal's structure and ground state.", "In its magnetic order, a distortion strains the crystal by up to 0.9% and shifts atoms by up to 0.02 Å, which is averaged out in the structure that is given."]}, "run_times": {"this_property": ["Our DFT code, r²SCAN single point with Bader charges (12 atoms, 500 k-points, spin-polarised): 37 s on 16 vCPUs (AMD EPYC)."]}}